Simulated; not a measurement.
{"formula": "Sr2BiPdO6", "space_group": "P2_1/c", "property": "band gap", "method": {"name": "HSE06, without phonons or spin–orbit coupling, but for the values that name the coupling", "program": "dft", "known_error": "In our tests HSE06 closed several narrow gaps, of up to 0.3 eV, and an optical one of 0.75 eV. A zero can also be false where the real crystal has a lower symmetry."}, "notes": ["The calculation keeps the crystal's symmetry, so it could miss a gap that needs orbitals or charges to order, or atoms to pair."], "structure": {"cell": {"a": 5.768, "b": 5.815, "c": 9.973, "beta": 124.94}, "sites": [["Sr", "4e", 0.2601, 0.0396, 0.7514], ["Bi", "2a", 0, 0, 0], ["Pd", "2d", 0.5, 0, 0.5], ["O", "4e", 0.1806, 0.0196, 0.2569], ["O", "4e", 0.257, 0.7049, 0.0401], ["O", "4e", 0.3376, 0.2168, 0.0401]], "relaxed_in": "r²SCAN", "starting_structure": "a calculated one from the Alexandria database"}, "values": {"band_gap_eV": 0.0, "band_gap_with_spin_orbit_eV": 0.0}, "ground_state": {"method": "r²SCAN", "program": "dft", "energy_above_hull_meV_per_atom": 27, "band_gap_eV": 0.0, "band_gap_with_spin_orbit_eV": 0.0, "magnetic_order": "none"}, "notes_on_the_results": {"notes": ["When HSE06 is made self-consistent with spin–orbit coupling, there is still no gap."]}, "run_times": {"this_property": ["HSE06 single point with band energies (20 atoms, 60 k-points, bands at 8 k-points): 5.3 min on 16 vCPUs (AMD EPYC).", "HSE06 single point (20 atoms, 60 k-points): 2.8 min on 16 vCPUs (AMD EPYC).", "r²SCAN+SOC single point with band energies (20 atoms, 96 k-points, with a search for the band edges over many further k-points): 27 s on 16 vCPUs (AMD EPYC).", "HSE06+SOC single point with band energies (20 atoms, 60 k-points, bands at 3 k-points): 3.3 h on 16 vCPUs (Intel Xeon).", "Together these used 55 vCPU-hours."]}}